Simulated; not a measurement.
{"formula": "RbNpS2", "space_group": "P6_3/mmc", "property": "electric field gradients and quadrupole couplings", "method": {"name": "r²SCAN+rVV10", "program": "dft", "known_error": "In our tests on 74 crystals, none a known magnet or with a U, 83 quadrupole couplings lay typically 10% from the measured ones, but small ones can be far off, and in four salts with nearly degenerate d orbitals Fe's Mössbauer splittings were mostly 1.6 to 3 times too large."}, "notes": ["The gradients are for atoms at rest. Vzz is the tensor's principal value of largest size. A coupling is the size of eQVzz/h, for the isotope's tabulated quadrupole moment Q (Stone, IAEA, INDC(NDS)-0833, 2021).", "Spin–orbit coupling is left out, which can move the gradients at and beside Np. In our tests it moved some heavy elements' by next to nothing, and Bi's in Bi₂Se₃ by over half.", "The gradients are those of the magnetic state, whose order, uneven filling of the orbitals or slight distortion can give a site a gradient or an asymmetry that the structure's symmetry forbids. Where it makes a site's atoms differ, the largest is given. An NQR line leaves out the hyperfine field of that order, which would split it.", "The remaining notes are on the crystal's structure and ground state.", "A partly filled 5f shell has several states in r²SCAN, and a calculation can end in one that is up to 0.1 eV per atom above the lowest, with another gap and another ranking of the magnetic orders.", "The ground state's moments on neptunium are the spins alone, without the orbital moments that spin–orbit coupling brings. The real moments on neptunium, and their order, may be quite different, or they may vanish.", "r²SCAN puts the filled 5f levels of neptunium too high and the empty ones too low, so the real gap may be much wider than r²SCAN's.", "The ground state's two gaps alone don't show whether spin–orbit coupling has inverted the bands.", "With spin–orbit coupling a gap in r²SCAN+rVV10 is usually too narrow, unless the bands are inverted, so it needn't be nearer the real one than the gap without.", "r²SCAN+rVV10 can choose the wrong magnetic order, or give one to a crystal that really has none."], "caution": "The crystal's structure or ground state is in some doubt; see the notes after the results.", "values": {"sites": {"Rb": {"Vzz_1e21_V_per_m2": -6.21, "asymmetry": 0.03, "Vzz_axis": "along c", "isotope": "87Rb", "quadrupole_coupling_size_MHz": 20.0, "highest_NQR_line_MHz": 10.0}, "Np": {"Vzz_1e21_V_per_m2": null}, "S": {"Vzz_1e21_V_per_m2": -0.179, "asymmetry": 0.15, "isotope": "33S", "quadrupole_coupling_size_MHz": 0.3, "highest_NQR_line_MHz": 0.151}}}, "structure": {"cell": {"a": 4.159, "c": 15.287}, "sites": [["Rb", "2c", "1/3", "2/3", 0.25], ["Np", "2a", 0, 0, 0], ["S", "4f", "1/3", "2/3", 0.5991]], "relaxed_in": "r²SCAN+rVV10", "starting_structure": "a calculated one from the Alexandria database"}, "ground_state": {"method": "r²SCAN+rVV10", "program": "dft", "energy_above_hull_meV_per_atom": 0, "magnetic_order": "ferromagnetic", "kind_of_order_is_decided_in_this_method": false}, "notes_on_the_results": {"notes": ["In 10²¹ V/m², Vzz comes out as +13.4 (asymmetry 0.46) at Np. That isn't given as a value, since the f shell may be partly filled, and this calculation can't be relied on for which of its orbitals are filled.", "The remaining notes are on the crystal's structure and ground state.", "The magnetic order is undecided, since the lowest states are too close to rank with confidence."]}, "run_times": {"this_property": ["r²SCAN+rVV10 single point with electric field gradients (8 atoms, 168 k-points, spin-polarised): 4.3 min on 4 vCPUs (Intel Xeon)."]}}